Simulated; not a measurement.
{"formula": "Y2BiPuO8", "space_group": "Cmmm", "property": "refractive index and optical absorption", "method": {"name": "r²SCAN by independent particles, moved to HSE06's gap, without excitons, local fields, phonons or spin–orbit coupling", "program": "dft", "known_error": "We have no test on magnets, and in our tests on 54 other crystals with direct gaps over 1.2 eV, it missed the refractive index measured below the gap by 3% on average."}, "notes": ["In a magnet one shift for all transitions is crude, and those within an ion's own shell, which colour many such crystals, are missing. With Bi and Pu, spin–orbit coupling could lower the edge by anything from almost nothing to about 1.2 eV, and no value from this spectrum is corrected for that. If p, d or f levels of Bi and Pu form a band edge, spin–orbit coupling mixes them, which can brighten a weak or forbidden transition, though not one that parity forbids, and can shrink the spread between polarisations. r²SCAN misplaces the f levels of Pu, so the transitions from or to them are unreliable.", "Spin–orbit coupling, which is left out, splits a partly filled f shell, and may change the gap and this spectrum markedly.", "The onsets share the error of HSE06's gap. We have no test on such magnets, and in our tests on four magnetic dioxides of actinides HSE06 missed the measured gap by 0.3 eV on average.", "The remaining notes are on the crystal's structure and ground state.", "A partly filled 5f shell has several states in r²SCAN, and a calculation can end in one that is up to 0.1 eV per atom above the lowest, with another gap and another ranking of the magnetic orders.", "r²SCAN puts the filled 5f levels of plutonium too high and the empty ones too low, so the real gap may be much wider than r²SCAN's, as it was by 1.5 to 2 eV in our tests of three dioxides.", "The ground state's two gaps alone don't show whether spin–orbit coupling has inverted the bands.", "With spin–orbit coupling a gap in r²SCAN is usually too narrow, unless the bands are inverted, so it needn't be nearer the real one than the gap without.", "r²SCAN can choose the wrong magnetic order, or give one to a crystal that really has none."], "caution": "Some of these results are doubtful; see the notes after them.", "structure": {"cell": {"a": 7.112, "b": 7.241, "c": 7.015}, "sites": [["Y", "4k", 0, 0, 0.244], ["Bi", "2b", 0.5, 0, 0], ["Pu", "2c", 0.5, 0, 0.5], ["O", "4g", 0.1871, 0, 0], ["O", "4h", 0.2193, 0, 0.5], ["O", "8n", 0, 0.3142, 0.2831]], "relaxed_in": "r²SCAN", "starting_structure": "a calculated one from the Alexandria database"}, "values": {"refractive_index_at_long_wavelengths": 2.67, "electronic_permittivity": 7.11, "refractive_index_at_589_nm": 2.5, "refractive_index_at_589_nm_by_polarisation": {"along a": 3.0, "along b": 2.35, "along c": 2.15}, "birefringence_at_long_wavelengths": 0.885, "birefringence_at_589_nm": 0.847, "abbe_number": null, "onset_of_direct_absorption_at_1_per_μm_eV": 0.99, "onset_above_band_gap_eV": 0.0, "onset_of_direct_absorption_at_10_per_μm_eV": 1.24, "direct_absorption_at_589_nm_per_μm": 12, "efficiency_of_an_ideal_solar_cell_0.5_μm_thick_by_direct_absorption_percent": 31.5}, "ground_state": {"method": "r²SCAN", "program": "dft", "energy_above_hull_meV_per_atom": 120, "magnetic_order": "antiferromagnetic"}, "notes_on_the_results": {"notes": ["Every transition is moved up by 0.43 eV, which makes the least direct gap 0.99 eV, as in HSE06. That is also its band gap.", "The transition across r²SCAN's least direct gap is weak: its Kane energy 2|p|²/m is 0.22 eV, as a mean over polarisations (0.00 along a, 0.00 along b and 0.65 along c). No transition at that point up to 3.0 eV higher has a mean Kane energy of 1 eV.", "Some polarisation reaches 1 per μm at 0.99 eV, and at 2.00 eV all of them do, a spread of 1.01 eV. By axis, it is first reached at 1.10 eV along a, 2.00 eV along b and 0.99 eV along c.", "Up to 8 eV, the mean ε₂, smoothed by 0.1 eV, has 7 peaks, of which the lowest in energy and the most prominent are 4.4 at 1.2 eV, 3.4 at 3.0 eV, 6.5 at 6.8 eV and 5.7 at 7.8 eV.", "Light of 589 nm lies above the direct gap, so the index there is the real part of a complex one, which we haven't tested and which can change fast with the wavelength. The mean index rises by 0.1375 from 656 to 486 nm, for an Abbe number of 10.8, which doesn't count, since the crystal absorbs at or near those wavelengths.", "Sunlight (AM1.5G) offers 48.7 mA/cm² above the band gap of 0.99 eV, of which a film 500 nm thick on a mirror, with no reflection at its front, absorbs 48.6. With only the radiative loss of a perfect absorber with that gap, a film's efficiency would be 31.5%.", "The remaining notes are on the crystal's structure and ground state.", "The ground state's moments on plutonium are the spins alone, without the orbital moments that spin–orbit coupling brings. The real moments on plutonium, and their order, may be quite different, or they may vanish."]}, "run_times": {"this_property": ["HSE06 single point with band energies (24 atoms, 24 k-points, bands at 9 k-points, spin-polarised): 13 min on 16 vCPUs (Intel Xeon).", "PBEsol+U single point, 6 runs (24 atoms, 9 k-points, spin-polarised): 23 to 42 s each on 4 vCPUs (Intel Xeon), summing to 2.8 min.", "PBEsol+U search for the lowest filling of the orbitals (24 atoms, 9 k-points, spin-polarised, light settings): 2.1 min on 4 vCPUs (Intel Xeon).", "HSE06 single point (24 atoms, 24 k-points, spin-polarised): 11 min on 16 vCPUs (Intel Xeon).", "r²SCAN single point with independent-particle optics, 2 runs (24 atoms, 128 k-points, spin-polarised): 1.9 min (1 k-point for the optics, 76 empty bands) and 32 min (120 empty bands, k·p interpolation between the k-points) on 16 vCPUs (Intel Xeon).", "Together these used 16 vCPU-hours."]}}